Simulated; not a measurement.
{"material": "amorphous B₅₅Zr₂₁Si₁₈Al₆ oxynitride with 39% N", "family": "silicate glasses and oxynitrides", "design": {"base": "B", "second": "Al", "second_percent": 6, "third": "Si", "third_percent": 18, "fourth": "Zr", "fourth_percent": 21, "nitrogen": 39}, "nominal_atomic_percent": {"Al": 2.48, "B": 22.74, "N": 22.87, "O": 35.78, "Si": 7.44, "Zr": 8.68}, "method": "The learned potential PET-MAD-S 1.6 cooled 6 melts of about 99 atoms (starting temperature 3700 to 4200 K) at 100 to 120 K/ps, with its pressure corrected to DFT's, to 45% of their starting temperature, and then to 300 K in a few ps. r²SCAN+rVV10 then relaxed each glass's atoms and volume at 0 K. Springs kept the hot anions from pairing. So fast a quench leaves more disorder than a real glass has, and the composition may really crystallise or unmix. VASP then calculated the cells in r²SCAN+rVV10 at one k-point, without spin. A cell counts as relaxed if no force is over 0.15 eV/Å. A learned potential proposes how the ions follow a strain or a field, and directions in which it slides are pinned. That can leave one cell's modulus a fifth too high. The moduli are Voigt's averages, an upper bound. Neighbours are counted within 1.32 times the cation's usual distance to its three nearest anions, and their means are over the cations. The mean bond length averages each kind of bond's median. The formation energy is from the elements' crystals and molecules, whose runs had their own cutoff and k-meshes, with no correction. The electrons' responses are plain r²SCAN's. The spectrum is of independent electrons on a finer mesh, with the empty bands raised by HSE06's shift. Tauc's line is fitted where α is 30,000 to 200,000 per cm, and no gap is given where it ends well below the cells' lowest transitions. The index is at 633 nm, from ε∞ in a finite field, with that spectrum's dispersion.", "check_against_measurements": {"summary": "Against measurements on dense films and bulk glasses of oxides and oxynitrides, this method's mean error, and its root-mean-square error in a change, were: density 1% low and 5% (45 cases); Young's modulus 18% low and 21% (29 cases); index 1% high and 3% (34 cases); dielectric constant κ 3% low and 37% (76 cases); Tauc gap 13% low and 23% (31 cases, and 1 with no value). Over amorphous materials of all sorts, they were 1% high and 2% for 50 bond lengths, and 1% high and 13% for 53 coordination numbers. No formation energy or thermal conductivity was compared.", "properties": {"density": {"bar": "met", "least_change_taken_as_resolved": "12%"}, "Young's modulus": {"bar": "missed, with an error in a change of 21% (23% among films), against a bar of 11% and 64% for predicting no change", "least_change_taken_as_resolved": "26%"}, "refractive index": {"bar": "missed, with an error in a change of 4.1% among films, against a bar of 3.5% and 19% for predicting no change", "least_change_taken_as_resolved": "7%"}, "dielectric constant κ": {"bar": "missed, with an error in a change of 37% (45% among films), against a bar of 15% and 90% for predicting no change", "least_change_taken_as_resolved": "57%"}, "Tauc gap": {"bar": "missed, with an error in a change of 23%, against a bar of 9% and 39% for predicting no change", "least_change_taken_as_resolved": "26%"}, "mean bond length": {"bar": "missed, with an error in a change of 2.7% among films, against a bar of 2% and 22% for predicting no change", "least_change_taken_as_resolved": "4%"}, "mean coordination number": {"bar": "missed, with an error in a change of 13% (15% among films), against a bar of 10% and 69% for predicting no change", "least_change_taken_as_resolved": "17%"}}}, "density_g_per_cm3": {"mean": 3.209, "standard_error": 0.054, "cells": 6}, "youngs_modulus_gpa": {"mean": 110.401, "standard_error": 4.66, "cells": 5}, "refractive_index": {"mean": 1.889, "standard_error": 0.019, "cells": 4}, "static_dielectric_constant": {"mean": 8.512, "standard_error": 0.383, "cells": 4}, "tauc_gap_ev": {"mean": 3.814, "standard_error": 0.175, "cells": 4}, "mean_coordination": {"mean": 3.947, "standard_error": 0.027, "cells": 6}, "mean_bond_length_angstrom": {"mean": 1.74, "standard_error": 0.008, "cells": 6}, "formation_energy_ev_per_atom": {"mean": -2.157, "standard_error": 0.009, "cells": 6}, "reuss_lower_bound_on_youngs_modulus_gpa": 100.72, "neighbours": {"Al": {"N": {"number": 1.933, "median_distance_angstrom": 1.867}, "O": {"number": 2.2, "median_distance_angstrom": 1.767}}, "B": {"N": {"number": 1.622, "median_distance_angstrom": 1.449}, "O": {"number": 1.437, "median_distance_angstrom": 1.394}}, "N": {"Al": {"number": 0.213, "median_distance_angstrom": 1.867}, "B": {"number": 1.61, "median_distance_angstrom": 1.449}, "Si": {"number": 0.625, "median_distance_angstrom": 1.718}, "Zr": {"number": 0.816, "median_distance_angstrom": 2.229}}, "O": {"Al": {"number": 0.155, "median_distance_angstrom": 1.767}, "B": {"number": 0.911, "median_distance_angstrom": 1.394}, "Si": {"number": 0.432, "median_distance_angstrom": 1.646}, "Zr": {"number": 0.977, "median_distance_angstrom": 2.135}}, "Si": {"N": {"number": 1.932, "median_distance_angstrom": 1.718}, "O": {"number": 2.091, "median_distance_angstrom": 1.646}}, "Zr": {"N": {"number": 2.135, "median_distance_angstrom": 2.229}, "O": {"number": 4.0, "median_distance_angstrom": 2.135}}}, "spectrum": {"note": "Near and below the gap it includes the defect states that so fast a quench leaves.", "photon_energy_ev": [2.8, 3.3, 3.8, 4.3, 4.8, 5.3, 5.8, 6.3, 6.8], "epsilon_2": [0.0, 0.0, 0.004, 0.094, 0.466, 0.923, 1.346, 1.851, 2.276]}, "notes_on_the_results": {"remarks": ["Cell 5 gave no elastic constants. They came out unstable, which this method's noise can cause.", "HSE06's highest filled and lowest empty levels at Γ, which may be a defect's, lie 4.13, 4.04, 4.08, 3.73 eV apart in the cells. It puts the six levels on each side of the gap 1.00 eV further apart, on average, than r²SCAN does.", "Tauc's line is fitted to the cells' mean r²SCAN spectrum of independent electrons, raised by that much, where α is 30,000 to 200,000 cm⁻¹. α first reaches 10,000 cm⁻¹ at 4.35 eV and 100,000 cm⁻¹ at 5.25 eV.", "The cells' own indices are 1.894, 1.931, 1.891, 1.840, and those cells' mean density is 3.146 g/cm³."]}, "run_times": ["melt and quench on the learned potential PET-MAD-S 1.6 (with VASP's single points, to correct its pressure), 6 runs (97 to 102 atoms): 5,649 to 7,595 s each on 4 vCPUs (AMD EPYC).", "r²SCAN+rVV10 relaxation in VASP, 6 runs (97 to 102 atoms): 227 to 694 s each on 16 vCPUs (AMD EPYC, Intel Xeon).", "r²SCAN response to a field in VASP, 4 runs (97 to 99 atoms): 732 to 1,732 s each on 16 vCPUs (AMD EPYC, Intel Xeon).", "r²SCAN+rVV10 force constants in VASP, 4 runs (97 to 99 atoms): 582 to 762 s each on 16 vCPUs (AMD EPYC, Intel Xeon).", "r²SCAN+rVV10 elastic constants in VASP, 5 runs (97 to 99 atoms): 701 to 838 s each on 16 vCPUs (AMD EPYC, Intel Xeon).", "HSE06 levels in VASP, 4 runs (97 to 99 atoms): 148 to 256 s each on 16 vCPUs (AMD EPYC).", "r²SCAN optical spectrum in VASP, 4 runs (97 to 99 atoms): 397 to 701 s each on 16 vCPUs (AMD EPYC, Intel Xeon).", "r²SCAN+rVV10 elastic constants in VASP, with no result: 1,032 s on 16 vCPUs (AMD EPYC)."]}